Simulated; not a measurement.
{"property": "adsorption energy", "adsorbate": "SiCl4", "adsorbate_name": "silicon tetrachloride", "adsorbate_formula": "Cl4Si", "surface": "bare monoclinic ZrO₂(001)", "series": ["Adsorption of the chlorosilanes on bare monoclinic ZrO₂(001), changing the number of Cl", "Adsorption of the compounds MCl4 on bare monoclinic ZrO₂(001), changing the central atom M", "Adsorption of SiCl4 on monoclinic ZrO₂(001), changing how the surface is ended"], "definition": "The energy of the slab with one adsorbate, less those of the relaxed clean slab and the free adsorbate, so that a negative one means binding. It has no zero-point, thermal or spin–orbit term.", "method": "Plane-wave PAW DFT in our DFT code, with a dipole correction and Gaussian smearing of 0.01 eV, extrapolated to none. r²SCAN+rVV10 relaxed the slabs at a cutoff of 570 eV with the Γ point. rev-vdW-DF2, RPBE-D3, HSE06-D3 and ωB97M-V are self-consistent single points on those structures, at 510 eV (570 for ωB97M-V). D3 is the dftd3 library's, with zero damping for RPBE and Becke–Johnson damping for HSE06. VASP 6.6.1 repeated the main single points at 600 eV, from two starts of the spins and with a free moment. The free adsorbate is in a box, at Γ. Our DFT code's cutoffs are the middle of a smooth edge, and its single points have its search for lower electronic states. The slab's runs have no spin, and that with the adsorbate was tested for a magnetic state.", "slab": "The slab was cut from the bulk crystal, with 4 trilayers, of which the lowest is held. Its back is bare and relaxed. Its cell has 64 O and 32 Zr, and one adsorbate on one side, which is 0.93 per nm².", "search": "The learned potential PET-MAD with D3 and another learned potential proposed poses from 208 starts and 48 further moves. DFT took a few steps in 18 trials, and went on to relax 6. The search was for the whole molecule, and didn't look for its reactions, whose products may lie much lower. Whichever whole structure was lowest was relaxed further, with a tolerance of 0.005 eV/Å. DFT also started from the structure that was found for it on the like face of HfO2. Starts were put in contact, so a barrier may lie between the gas and a structure here.", "known_errors": "Against 25 measured energies of small molecules on bare MgO, TiO₂ and ZnO, r²SCAN+rVV10 passed our check. It missed them by 0.12 eV on average (20% of their mean), always binding too strongly, and changes between like cases by 0.08 eV (23%). The other methods' errors in the energies were 9% in rev-vdW-DF2, 17% in RPBE-D3, 24% in HSE06-D3 and 19% in ωB97M-V. None of those adsorbates had Cl or Si, so this case counts as unchecked. In 76 adsorptions of molecules on silicon and, less often, its oxide and nitride, mostly weak ones, the mean differences from our values corrected to CCSD(T) were 8% (0.05 eV) for r²SCAN+rVV10, 10% for rev-vdW-DF2, 12% for ωB97M-V, 15% for RPBE-D3 and 17% for HSE06-D3. In 70 random cases, two searches that were at least as thorough as this one differed by over 0.05 eV in five (by up to 1.2 eV, or about 50%), and in a sixth only one of them found a minimum with the molecule whole. So a lower structure is missed in a few per cent or more. In 25 cases, 1.3 to 2 times the area moved the energy by 0.02 eV on average (1%), and 0.19 at most. In 27 cases on nine crystalline faces, a slab half as thick again moved it by 0.01 eV on average (1%) and 0.08 at most, but on rutile TiO₂(110) the thickness moved it by up to 0.3 eV (12%).", "notes": ["The energies here count from a higher, metastable form."], "adsorption_energy_eV": {"r²SCAN+rVV10": -1.96, "rev-vdW-DF2": -1.54, "RPBE-D3": -1.02, "HSE06-D3": -2.3, "ωB97M-V": -2.15, "r²SCAN+rVV10 in VASP": -1.92}, "agreement": "The 5 functionals agree on the sign. They span 1.28 eV, or 65% of r²SCAN+rVV10's value.", "lower_product_from_another_start": {"about": "So in r²SCAN+rVV10 the whole adsorbate is at best metastable. The barrier to this wasn't calculated and may be high, and other products may lie lower.", "binding": "It is split into Cl3Si (bonded to the surface's O and Zr) and Cl (bonded to the surface's Zr). Within the adsorbate 1 Si–Cl bond opened. Within the slab 2 Zr–O bonds opened and 2 Zr–O bonds formed.", "energy_from_the_same_zero_eV": {"r²SCAN+rVV10": -3.45, "rev-vdW-DF2": -2.94, "RPBE-D3": -2.54, "HSE06-D3": -3.85, "ωB97M-V": -3.66}}, "log10_of_the_desorption_rate_per_s": {"about": "Only an estimate, which takes the binding energy for the barrier. Its prefactor of 1e16 per second is assumed, and could be off by two or three powers of ten. Each 0.1 eV of error in the energy is about another, and r²SCAN+rVV10 mostly binds too strongly, so the true rate is probably higher, and may lie outside the range. A reaction may come first.", "150 °C": {"r²SCAN+rVV10": -7, "range_over_the_functionals": [-11, 4]}, "300 °C": {"r²SCAN+rVV10": -1, "range_over_the_functionals": [-4, 7]}}, "in_r²SCAN+rVV10": {"geometry": {"about": "A bond here is a distance within 0.4 Å of the sum of two covalent radii, or 0.3 Å with H.", "binding": "2 of its Cl are each bonded to 2 Zr of the surface; its Si is bonded to 2 O of the surface.", "bonds_to_the_surface": {"adsorbate Cl (which had bonds to 1 Si) to surface Zr (which had bonds to 5 O)": {"ang": [2.61, 2.68], "bond_index_ICOBI": [0.4, 0.35]}, "adsorbate Cl (which had bonds to 1 Si) to surface Zr (which had bonds to 6 O)": {"ang": [2.75, 2.93], "bond_index_ICOBI": [0.3, 0.21]}, "adsorbate Si (which had bonds to 4 Cl) to surface O (which had bonds to 2 Zr)": {"ang": [1.78, 1.79], "bond_index_ICOBI": [0.58, 0.55]}}, "height_of_its_lowest_Cl_over_the_outermost_O_ang": 1.19, "its_most_changed_bonds_free_and_adsorbed_ang": {"Si–Cl": [[2.022, 2.326], [2.022, 2.227], [2.022, 2.174], [2.022, 2.153]]}, "largest_move_in_the_slab_but_for_H_ang": {"O": 0.51}, "shortest_distance_to_its_periodic_images_ang": 7.53}, "parts_of_the_energy_eV": {"straining_the_slab": 2.45, "straining_the_adsorbate": 3.82, "joining_the_two_in_those_shapes": -8.23}, "rVV10's_term_within_the_whole_eV": -0.58, "bader_charges_e": {"net_on_the_adsorbate's_atoms": 0.14, "at_its_closest_bonds_before_and_after": {"surface Zr (which had bonds to 5 O)": [2.61, 2.63], "adsorbate Si (which had bonds to 4 Cl)": [3.03, 3.08], "surface O (which had bonds to 2 Zr)": [-1.3, -1.49], "adsorbate Cl (which had bonds to 1 Si)": [-0.76, -0.7]}}, "dipole_of_the_free_adsorbate_debye": 0.0, "shift_of_the_vacuum_level_on_adsorption_eV": 1.27, "vibrations": {"about": "Harmonic and unscaled. The slab is fixed but for atoms bonded to the adsorbate (unless 6.5 or more times as heavy as their partner), so some modes are partly the slab's. The zero-point change is with all of it fixed. The adsorbed list has only modes with over 12% of their kinetic energy on the adsorbate, so it may lack the Si–O stretching against the surface, in which mostly the slab's lighter atom moves. Modes against the surface are rough, and those under 100 cm⁻¹ aren't listed.", "free_per_cm": [614, 611, 611, 416, 218, 218, 218, 145, 145], "adsorbed_per_cm": [636, 564, 526, 486, 473, 430, 413, 382, 321, 318, 306, 294, 287, 271, 263, 259, 250, 245, 240, 236, 216, 209, 206, 203, 192, 172, 157, 131, 123], "change_of_zero_point_energy_on_adsorption_eV": 0.03}, "other_relaxed_structures": [{"binding": "1 of its Cl is bonded to 1 Zr of the surface; its Si is bonded to 1 O of the surface; 1 of its Cl is bonded to 2 Zr of the surface.", "closest_bonds": ["adsorbate Cl (which had bonds to 1 Si) to surface Zr (which had bonds to 5 O), 2.56 Å", "adsorbate Si (which had bonds to 4 Cl) to surface O (which had bonds to 2 Zr), 1.68 Å"], "warning": "It splits when it's relaxed further.", "energy_from_the_same_zero_eV": -1.77}], "structure": {"about": "In Å, from the slab's nearest atom, with z along the outward normal.", "cell_ang": [[10.255, 0.0, 0.0], [0.0, 10.464, 0.0], [0.0, 0.0, 31.0]], "adsorbate": ["Si 0.76 0.85 1.37", "Cl 2.48 -0.71 1.26", "Cl 1.80 1.77 3.02", "Cl -0.80 2.43 1.41", "Cl -0.39 -0.44 2.69"], "nearest_atoms_of_the_slab": ["O 0.00 0.00 0.00", "O 1.71 1.86 0.23", "Zr 3.34 0.82 -0.67", "Zr -1.99 1.14 -0.61", "Zr 1.01 -1.73 -0.82", "O 1.92 -3.26 0.16", "O -3.36 2.30 0.18", "Zr 0.69 3.56 -0.84", "O 5.01 -0.23 -0.17", "O -0.70 2.30 -1.55", "O -0.39 5.00 -0.08", "O 2.54 -0.64 -1.85"]}}, "orbital_levels_from_the_vacuum_eV": {"about": "A thin slab's edges differ from a thick crystal's, and may be those of either face. An empty level within 1.2 eV of the vacuum is left out.", "r²SCAN+rVV10": {"clean_slab_over_the_whole_zone": {"highest_filled": -7.34, "lowest_empty": -3.36}, "free_adsorbate": {"highest_filled": -8.47, "lowest_empty": -1.39}, "with_the_adsorbate_on_the_mesh": {"highest_filled": -7.4, "lowest_empty": -4.63, "shares_of_those_on_the_adsorbate": [0.85, 0.0]}}, "HSE06": {"clean_slab_over_the_whole_zone": {"highest_filled": -8.05, "lowest_empty": -2.99}, "free_adsorbate": {"highest_filled": -9.15, "lowest_empty": -1.26}, "with_the_adsorbate_on_the_mesh": {"highest_filled": -8.05, "lowest_empty": -4.29, "shares_of_those_on_the_adsorbate": [0.88, 0.0]}}}, "runs_below": "They are those on the slab with its adsorbate, and any that ran out of memory. The references' had like inputs, and are left out with their warnings. The first steps were stopped after six on purpose, which our DFT code can call a failure.", "run_times": ["relaxations with a learned potential, and not DFT (101 atoms): 32 s on one shared H100.", "search for poses with the learned potential PET-MAD-S 1.6.0 and D3 (101 atoms): 1,563 s on 16 vCPUs (AMD EPYC).", "r²SCAN+rVV10 first steps from several poses in our DFT code, 5 runs (101 atoms): 265 to 702 s each on 8 vCPUs (AMD EPYC, Intel Xeon).", "r²SCAN+rVV10 relaxation in our DFT code, 6 runs (101 atoms): 47 to 273 s each on 8 vCPUs (AMD EPYC, AMD EPYC 9755).", "r²SCAN+rVV10 forces at displaced structures, for vibrations, in our DFT code (101 atoms): 2,673 s on 8 vCPUs (AMD EPYC 9755).", "r²SCAN+rVV10 single point in our DFT code, 3 runs (101 atoms): 147 to 366 s each on 8 vCPUs (AMD EPYC, AMD EPYC 9755).", "rev-vdW-DF2 and RPBE single points in our DFT code, 2 runs (101 atoms): 56 to 69 s each on 8 vCPUs (AMD EPYC, AMD EPYC 9755).", "HSE06 single point in our DFT code (101 atoms): 664 s on 8 vCPUs (AMD EPYC 9755).", "ωB97M-V single point in our DFT code (101 atoms): 2,386 s on 8 vCPUs (AMD EPYC 9755).", "HSE06 single point in our DFT code (101 atoms): 15 s on one H100.", "ωB97M-V single point in our DFT code (101 atoms): 22 s on one H200."]}